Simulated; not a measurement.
{"formula": "V2O5", "space_group": "Pmmn", "property": "the gap and the moments in HISS, a hybrid with two range separations", "method": {"name": "a middle-range hybrid, starting from the crystal as relaxed in r²SCAN+rVV10", "program": "dft", "run_in": "HISS", "in_general": "HISS has exact exchange only at middle range (Lucero et al., 2012). Spin–orbit coupling and zero-point motion are left out. Allowing for those, in our tests it usually beat HSE06 in main-group semiconductors above 1.5 eV (tetrahedral ones mostly within 0.3), copper and silver halides, and wide-gap ionic crystals, though there it stays too narrow. Narrower gaps were too wide, and transition-metal oxides' by up to 3 eV. The DFT code gives the levels and the moments, and our own scripts find the band edges among them.", "caveats": ["The authors of HISS fitted its three parameters partly to the band gaps of a small set of solids, and this crystal may have been among them."]}, "notes": ["The DFT code calculated the crystal as relaxed in r²SCAN+rVV10, with no atom moved, in HISS, which has exact exchange only at middle range, on PBE: at most 36%, where two electrons are 0.8 Å apart, and none where they meet or are far apart."], "structure": {"origin_choice": 2, "cell": {"a": 3.535, "b": 11.564, "c": 4.222}, "sites": [["V", "4e", 0.25, 0.1018, 0.1118], ["O", "2a", 0.25, 0.25, 1.0064], ["O", "4e", 0.25, 0.1032, 0.4852], ["O", "4e", 0.25, 0.5687, 0.9962]], "relaxed_in": "r²SCAN+rVV10", "starting_structure": "a measured one from the Crystallography Open Database"}, "values": {"band_gap_by_HISS_in_eV": 4.01, "excess_of_the_least_direct_gap_over_the_band_gap_by_HISS_in_eV": 0.37}, "notes_on_the_results": {"notes": ["Band gap (HISS): 4.01 eV, indirect, from a point near k = (0.47, 0, 0.5) to Γ. The least direct gap is 4.38 eV, at the zone-boundary point k = (0, 0, 0.5). r²SCAN+rVV10's own gap is 2.05 eV, and its least direct gap is 2.37 eV. Here k is in the reciprocal axes of the conventional cell."]}, "run_times": {"this_calculation": ["HISS single point with band energies (14 atoms, 64 k-points, bands at 3 k-points): 1.7 min on 16 vCPUs (Intel Xeon)."]}}